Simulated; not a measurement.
{"formula": "TlAgSe", "space_group": "P-6m2", "property": "band gap", "method": {"name": "HSE06, without phonons or spin–orbit coupling, but for the values that name the coupling", "program": "dft", "known_error": "In our tests on 80 compounds of Cu or Ag, HSE06 missed the measured gap by 0.35 eV on average, and was usually too narrow."}, "notes": ["The change that spin–orbit coupling makes to the gap is from HSE06 made self-consistent with it.", "The remaining notes are on the crystal's structure and ground state.", "r²SCAN+rVV10 puts Cu's and Ag's filled d levels too high, so such a compound's gap is typically 0.6 to 1.1 eV too narrow, and can close."], "caution": "Some of these results are doubtful; see the notes after them.", "structure": {"cell": {"a": 4.5, "c": 4.409}, "sites": [["Tl", "1a", 0, 0, 0], ["Ag", "1d", "1/3", "2/3", 0.5], ["Se", "1f", "2/3", "1/3", 0.5]], "relaxed_in": "r²SCAN+rVV10", "starting_structure": "a calculated one from the Alexandria database"}, "values": {"band_gap_eV": 0.11, "gap_type": "indirect", "valence_top_at": "A", "conduction_bottom_at": "H", "least_direct_gap_eV": 0.32, "least_direct_gap_at": "A", "band_gap_with_spin_orbit_eV": 0.0}, "ground_state": {"method": "r²SCAN+rVV10", "program": "dft", "energy_above_hull_meV_per_atom": 29, "band_gap_eV": 0.0, "band_gap_with_spin_orbit_eV": 0.0, "magnetic_order": "none"}, "notes_on_the_results": {"notes": ["With the coupling, any gap is under 0.05 eV.", "The remaining notes are on the crystal's structure and ground state.", "The crystal lies 29 meV per atom above another structure of this formula, one from the Materials Project in space group Pnma.", "Spin–orbit coupling takes the ground state's density of states at the Fermi level from 0.02 to 0.07 per eV per atom."]}, "run_times": {"this_property": ["HSE06 single point, 2 runs (3 atoms, 6×6×6 k-mesh): 7 to 13 s each on 16 vCPUs.", "HSE06 single point with band energies, 2 runs (3 atoms, 6×6×6 k-mesh, bands at 3 k-points): 18 to 21 s each on 16 vCPUs (Intel Xeon).", "HSE06+SOC single point (3 atoms, 6×6×6 k-mesh): 98 s on 16 vCPUs (Intel Xeon).", "Together these used 42 vCPU-minutes."]}}